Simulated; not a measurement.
{"formula": "Ni2CuAl2", "space_group": "C2/c", "property": "relaxed structure and formation energy", "method": {"name": "r²SCAN", "program": "dft", "known_error": "On alloys and other crystals with few anions or none in our tests, it missed measured formation enthalpies by 0.05 eV per atom and volumes by 1.5% on average. Its competing phases and elements may have used any of our builds. Put on one zero, their energies agreed within 0.13 meV per atom in nine of ten, but about one magnetic run in fifty ended in another state."}, "notes": ["A learned potential took the relaxation's first steps, and DFT finished it. No distortion of lower symmetry was looked for, except any that an order of spins or orbitals brings, so the crystal may be unstable against one.", "The hull is built from a list of measured and predicted phases of these elements, in the same method. Most of those were relaxed by a learned potential and then loosely by DFT, which in a few left the potential's cell as it was.", "In our tests the cohesive energies of 22 transition metals missed by 0.4 eV per atom on average, and a compound carries its elements' errors in proportion.", "The states at the Fermi level are averaged over about 0.1 eV.", "The formation energy is relative to ferromagnetic fcc Ni, fcc Cu and fcc Al.", "Our list of phases has no other structure of this formula, so none was compared."], "structure": {"cell": {"a": 8.739, "b": 4.474, "c": 6.535, "beta": 111.87}, "sites": [["Ni", "8f", 0.1083, 0.1532, 0.4576], ["Cu", "4e", 0, 0.6839, 0.25], ["Al", "8f", 0.1815, 0.3435, 0.147]], "relaxed_in": "r²SCAN", "before_relaxation": {"source": "a calculated one from the Alexandria database", "space_group": "C2/c", "cell": {"a": 8.797, "b": 4.537, "c": 6.618, "beta": 112.05}, "sites": [["Ni", "8f", 0.1086, 0.1525, 0.4583], ["Cu", "4e", 0, 0.6829, 0.25], ["Al", "8f", 0.1817, 0.3436, 0.1472]]}}, "values": {"formation_energy_eV_per_atom": -0.433, "energy_above_hull_meV_per_atom": 108, "cohesive_energy_eV_per_atom": 4.51, "band_gap_eV": 0.0, "states_at_fermi_level_per_eV_per_atom": 0.35, "unenhanced_sommerfeld_coefficient_mJ_per_K2_per_mol_of_atoms": 0.83, "density_g_per_cm3": 6.58, "volume_Å3_per_atom": 11.85, "magnetic_order": "none", "dimensions_of_bonding": 3, "is_polar": false, "nearest_neighbours_Å": {"Cu–Al": 2.47, "Ni–Ni": 2.48}, "neighbours": {"Ni": "3 Ni (1 at 2.48, 1 at 2.56 and 1 at 2.67 Å), 3 Cu (1 at 2.49, 1 at 2.53 and 1 at 2.72 Å) and 6 Al at 2.49 to 2.59 Å [anticuboctahedron]", "Cu": "6 Al (2 at 2.47, 2 at 2.49 and 2 at 2.70 Å) and 6 Ni (2 at 2.49, 2 at 2.53 and 2 at 2.72 Å) [anticuboctahedron]", "Al": "3 Cu (1 at 2.47, 1 at 2.49 and 1 at 2.70 Å), 6 Ni at 2.49 to 2.59 Å and 3 Al (2 at 2.65 and 1 at 2.75 Å) [anticuboctahedron]"}, "shortest_distances_of_other_pairs_Å": {"Cu–Cu": 3.66}, "lowest_mixture_of_other_formulas": [{"formula": "NiAl", "space_group": "Pm-3m", "share_of_atoms": 0.8, "formation_energy_eV_per_atom": -0.676, "structure_is_from": "the Materials Project"}, {"formula": "Cu", "share_of_atoms": 0.2}], "energy_above_that_mixture_meV_per_atom": 108}, "notes_on_the_results": {"notes": ["No lower state came from starting with parallel spins."]}, "run_times": {"relaxation_and_ground_state": ["The learned potential PET-OMat, first guess at the structure, which DFT may not use (10 atoms): 9 s on 4 vCPUs (AMD EPYC).", "r²SCAN single point, 2 runs (10 atoms): 7 s (288 k-points, light settings) and 24 s (72 k-points, spin-polarised) on 4 vCPUs.", "r²SCAN single point, 3 runs (10 atoms): from 5 s (288 k-points, spin-polarised, light settings) to 16 s (810 k-points) on 16 vCPUs (Intel Xeon), summing to 28 s.", "r²SCAN relaxation, 2 runs (10 atoms): 13 s (405 k-points, 6 steps) and 14 s (810 k-points, 4 steps) on 16 vCPUs (Intel Xeon).", "r²SCAN single point with band energies (10 atoms, 405 k-points, bands at 514 k-points): 20 s on 16 vCPUs (Intel Xeon).", "Together these used 23 vCPU-minutes."]}}